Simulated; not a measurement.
{"material": "amorphous Sb₃₂S₆₈", "family": "infrared chalcogenide glasses", "design": {"base": "S", "second": "Sb", "second_percent": 32, "third": null, "third_percent": 0, "fourth": null, "fourth_percent": 0}, "nominal_atomic_percent": {"S": 68.0, "Sb": 32.0}, "method": "One cell of this glass. A learned potential (a NEP) made a melt of about 100 atoms at 1400 K. The DFT code then cooled it on r²SCAN+rVV10's own forces, from 1200 to 300 K at 14 K/ps under 0.3 GPa, at Γ, with large-core PAW datasets, a cutoff of 300 eV, a smearing of 0.15 eV, steps of 7 fs and a loose convergence of the electrons. It then relaxed the atoms and the volume at 0 K, with its usual datasets. One cell's values scatter about the glass's. The load was chosen to bring six trial glasses near their measured densities when a learned potential cooled them. So fast a quench leaves more disorder than a real glass has, and the composition may really crystallise or unmix. The DFT code calculated the cells in r²SCAN+rVV10 at Γ, without spin. A cell counts as relaxed if no force is over 0.15 eV/Å. A learned potential proposes how the ions follow a strain or a field, and directions in which it slides are pinned. That can leave one cell's modulus a fifth too high. The moduli are Voigt's averages, an upper bound. Neighbours are counted within 0.4 Å of the sum of their covalent radii but not across four-membered rings, and their means are over the atoms. The mean bond length averages each kind of bond's median. The formation energy is from the elements' crystals, in the same build and at the same cutoff but on their own k-meshes, with no correction. The electrons' responses are plain r²SCAN's. ε∞ and the Born charges are by perturbation theory, on a shifted 2×2×2 mesh. The spectrum is the DFT code's, of independent electrons on a 2×2×2 mesh, with the empty bands raised by HSE06's shift. Tauc's line is fitted where α is 100,000 to 400,000 per cm. The index is at 1550 nm, from that spectrum alone. The index leaves out the defects' absorption, below the Tauc gap or under 0.25 eV in r²SCAN. From that cut up to the foot of the range of Tauc's fit, or to 0.2 eV above the cut if that is higher, ε₂ is capped by a curve of Tauc's form, (1 − cut/E)², which is scaled to meet the spectrum there, so that ε₂ falls to zero with no step. That shape is a choice. The cut, and the share of ε₂ that the cap keeps, are the whole glass's. A nearly gapless cell's index can be a fifth from the others'. In plain r²SCAN this cell's gap is 1.45 eV at Γ, but 1.40 eV on the spectrum's mesh, so a gap at Γ overstates its band gap.", "check_against_measurements": "None of these values has been checked against measurements.", "atoms_in_the_cell": {"S": 68, "Sb": 32}, "density_g_per_cm3": 3.615, "youngs_modulus_gpa": null, "mean_coordination": 2.42, "mean_bond_length_angstrom": 2.429, "formation_energy_ev_per_atom": -0.161, "static_dielectric_constant": 16.026, "refractive_index": 2.605, "tauc_gap_ev": 1.89, "bulk_modulus_gpa": null, "shear_modulus_gpa": null, "electronic_dielectric_constant": 7.061, "hse06_gap_between_levels_at_gamma_ev": 1.958, "failures": [], "structure_relaxed_by_dft": {"cubic_cell_side_angstrom": 14.08, "positions_angstrom": {"S": [[7.203, 8.739, 11.358], [7.849, 1.605, 7.697], [4.968, 8.478, 5.307], [7.556, 0.988, 4.208], [5.39, 5.741, 11.009], [11.6, 9.772, 8.217], [7.42, 5.589, 6.745], [12.46, 6.345, 6.167], [1.967, 13.769, 1.075], [3.317, 5.172, 13.458], [2.192, 6.682, 5.806], [7.318, 0.373, 11.165], [3.218, 1.155, 0.368], [12.452, 13.978, 10.867], [9.864, 10.203, 13.343], [9.692, 13.751, 1.322], [10.114, 2.907, 11.014], [3.441, 9.346, 10.297], [11.952, 1.89, 8.042], [12.851, 10.97, 5.532], [4.565, 3.952, 2.196], [9.18, 10.79, 5.822], [10.673, 13.532, 11.856], [3.981, 3.908, 5.662], [12.777, 7.828, 3.069], [12.881, 12.415, 0.149], [3.191, 8.751, 8.362], [2.732, 13.924, 6.625], [12.466, 2.489, 13.916], [6.534, 3.352, 12.948], [8.756, 6.315, 9.903], [3.795, 6.567, 12.069], [1.087, 0.749, 9.576], [0.786, 11.406, 8.891], [1.742, 11.641, 3.742], [1.655, 11.263, 12.435], [2.252, 3.18, 4.87], [1.923, 4.454, 10.105], [10.459, 6.679, 6.546], [5.572, 11.057, 7.79], [3.994, 1.672, 11.063], [5.355, 7.692, 1.5], [10.151, 2.863, 2.846], [7.846, 4.458, 5.093], [13.909, 5.438, 12.586], [11.987, 5.117, 9.545], [12.743, 8.655, 13.482], [10.534, 5.38, 13.868], [5.248, 11.99, 4.302], [7.322, 10.609, 1.466], [3.351, 7.716, 4.343], [3.427, 5.512, 6.898], [6.828, 5.348, 12.395], [1.628, 7.883, 0.989], [1.091, 3.254, 1.331], [4.877, 0.104, 13.787], [13.586, 2.561, 6.964], [10.796, 10.716, 2.54], [7.778, 5.23, 1.757], [0.145, 0.555, 4.319], [5.742, 13.64, 1.487], [6.573, 10.651, 11.705], [13.975, 7.813, 9.647], [10.913, 13.785, 4.69], [5.973, 0.742, 7.757], [8.448, 7.979, 3.612], [10.581, 9.511, 9.976], [8.584, 12.203, 8.797]], "Sb": [[12.517, 2.649, 10.379], [3.924, 10.626, 6.049], [10.853, 11.94, 7.171], [9.21, 0.42, 9.612], [8.388, 8.613, 9.157], [1.621, 3.648, 12.439], [0.62, 13.461, 13.003], [9.492, 5.667, 3.566], [5.767, 5.845, 3.18], [8.058, 11.808, 13.392], [0.334, 0.144, 7.214], [12.882, 4.734, 0.74], [2.302, 4.701, 2.791], [9.512, 4.92, 8.055], [7.766, 7.886, 1.198], [9.666, 1.853, 5.094], [7.081, 12.738, 6.835], [8.243, 1.544, 1.854], [2.785, 11.735, 10.297], [2.814, 2.406, 9.039], [10.098, 3.048, 13.502], [4.946, 11.304, 1.964], [13.454, 12.418, 3.507], [11.804, 11.271, 12.246], [6.275, 2.509, 10.624], [0.876, 7.847, 12.728], [9.2, 12.397, 3.466], [11.151, 9.275, 4.472], [2.54, 13.976, 4.129], [13.844, 5.761, 8.201], [0.752, 9.207, 7.857], [13.818, 9.372, 1.566]]}}, "notes_on_the_results": {"why_null": "Values of youngs_modulus_gpa, bulk_modulus_gpa and shear_modulus_gpa that aren't known to be sound are left out."}, "run_times": ["melt and quench on a learned NEP in LAMMPS, and an anneal on PET-MAD-S 1.6, of which only 4 hot melts are used here, 6 runs (100 atoms): 1,162 to 1,201 s each on 4 vCPUs (AMD EPYC).", "r²SCAN+rVV10 dynamics in the DFT code, for one of a quench's four stages, 16 runs (100 atoms): 227 to 370 s each on one H100.", "r²SCAN+rVV10 relaxation, 4 runs (100 atoms): 58 to 138 s each on 8 vCPUs (AMD EPYC).", "r²SCAN optical spectrum and HSE06 levels in the DFT code, 4 runs (100 atoms): 75 to 98 s each on 16 vCPUs (AMD EPYC, Intel Xeon).", "r²SCAN+rVV10 elastic constants in the DFT code, with the ions' moves proposed by the learned potential PET-MAD-S 1.6, 4 runs (100 atoms): 171 to 260 s each on 16 vCPUs (AMD EPYC).", "r²SCAN response to a field in the DFT code, 4 runs (100 atoms): 16 to 18 s each on one H100.", "r²SCAN+rVV10 force constants in the DFT code, along moves proposed by the learned potential PET-MAD-S 1.6, 4 runs (100 atoms): 174 to 335 s each on 16 vCPUs (AMD EPYC, Intel Xeon)."]}